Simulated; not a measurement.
{"formula": "Cs2Bi2PuS6", "space_group": "C2/m", "property": "effective masses", "method": {"name": "r²SCAN+rVV10 without spin–orbit coupling or phonons, as the bare bands' conductivity masses, averaged over each edge's carriers at 300 K", "program": "The DFT code and BoltzTraP2 26.3.1", "known_error": "We have no test on magnets or on bands as narrow as its electrons', whose masses depend strongly on the functional, and whose real carriers often hop as small polarons."}, "notes": ["A carrier's mass is the harmonic mean over directions.", "The distance to the next band is the least at one k-point, among the states within 0.1 eV of the edge.", "The moments are held in their order, which a real crystal may have lost at 300 K. Another order, even of nearly the same energy, can halve or double a heavy mass.", "Values are capped at 50 mₑ. A heavier mass is only rough, and the interpolation's noise can make it far too light.", "In reality an actinide's 5f bands are much changed by spin–orbit coupling and by correlation, which are left out, so the figures for any edge that is made of them are only a rough guide.", "The remaining notes are on the crystal's structure and ground state.", "A partly filled 5f shell has several states in r²SCAN, and a calculation can end in one that is up to 0.1 eV per atom above the lowest, with another gap and another ranking of the magnetic orders.", "r²SCAN puts the filled 5f levels of plutonium too high and the empty ones too low, so the real gap may be much wider than r²SCAN's.", "r²SCAN+rVV10 can choose the wrong magnetic order, or give one to a crystal that really has none."], "caution": "Some of these results are doubtful; see the notes after them.", "structure": {"cell": {"a": 7.026, "b": 12.159, "c": 8.56, "beta": 106.59}, "sites": [["Cs", "4g", 0, 0.1704, 0], ["Bi", "4h", 0, 0.3326, 0.5], ["Pu", "2c", 0, 0, 0.5], ["S", "4i", 0.2545, 0, 0.3158], ["S", "8j", 0.2246, 0.1602, 0.685]], "relaxed_in": "r²SCAN+rVV10", "starting_structure": "a calculated one from the Alexandria database"}, "values": {"electron_mass_mₑ": 39, "electron_masses_by_direction_mₑ": {"at 11° from the normal to the ab plane": 23, "along b": 44, "at 11° from a": "over 50"}, "electron_density_of_states_mass_mₑ": 11, "effective_density_of_conduction_states_at_300_K_per_cm3": 8.9e+20, "distance_to_the_next_conduction_band_of_its_spin_eV": 0.16, "hole_mass_mₑ": 1.1, "hole_masses_by_direction_mₑ": {"at 6° from a": 0.66, "along b": 1.0, "at 6° from the normal to the ab plane": 3.9}, "hole_density_of_states_mass_mₑ": 1.2, "effective_density_of_valence_states_at_300_K_per_cm3": 3.3e+19, "distance_to_the_next_valence_band_of_its_spin_eV": 0.19}, "ground_state": {"method": "r²SCAN+rVV10", "program": "dft", "energy_above_hull_meV_per_atom": 2, "magnetic_order": "antiferromagnetic"}, "notes_on_the_results": {"notes": ["Electrons: 23.3 mₑ at 11° from the normal to the ab plane, 43.6 along b and 92 at 11° from a, with a harmonic mean of 39.1. Their density-of-states mass, with all bands and valleys, is 10.8 mₑ. At the edge's own wavevector, the next band of its spin lies 0.25 eV higher. Among the states within 0.1 eV of the edge, that vertical distance falls to about 0.16 eV.", "The gap of these bands, 0.79 eV, is well under HSE06's, 1.55, so their edges may be other states than the real ones, or have other shapes.", "The magnetic cell is twice as large as the crystal's primitive cell. That folds the bands, so the next band can be the same one, brought from another wavevector.", "The remaining notes are on the crystal's structure and ground state.", "The ground state's moments on plutonium are the spins alone, without the orbital moments that spin–orbit coupling brings. The real moments on plutonium, and their order, may be quite different, or they may vanish.", "The spins lie 7.0 Å or more apart and hardly couple, so they would be paramagnetic at all but the lowest temperatures."]}, "run_times": {"this_property": ["r²SCAN+rVV10 single point with band energies, 5 runs (22 atoms, 72 k-points, spin-polarised): from 93 s (bands at 27 k-points) to 7.4 min (bands at 261 k-points) on 16 vCPUs (AMD EPYC), summing to 20 min.", "BoltzTraP2, band interpolation and Boltzmann transport (22 atoms, 12 bands, 441 irreducible k-points): 5 s on 4 vCPUs (AMD EPYC).", "Together these used 5.4 vCPU-hours."]}}